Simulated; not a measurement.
{"formula": "CsNaAgBr3", "space_group": "P2_1/m", "property": "Bader charges", "method": {"name": "r²SCAN+rVV10, with Bader's analysis of the density", "program": "our DFT code", "known_error": "In our tests on over 100 crystals, our DFT code's and VASP's mean charges of an element differed by 0.01 e in the median, and by about 0.3 e at most, in perchlorates, where our DFT code's match a calculation with all the electrons."}, "notes": ["Sites are numbered by element in the order of the structure's list, and are given only where an element's atoms differ by 0.05 e or more.", "A Bader charge is not an oxidation state: in a salt it's usually smaller, and in an alloy it also counts how the atoms share the space.", "Our own script averages the atoms' charges, and gives any maximum of the density on a bond between two like atoms of a non-metal or metalloid to those atoms.", "The remaining notes are on the crystal's structure and ground state.", "r²SCAN+rVV10 puts Cu's and Ag's filled d levels too high, so such a compound's gap is typically 1 to 2 eV too narrow, and can close."], "values": {"mean_charges_e": {"Cs": 0.84, "Na": 0.87, "Ag": 0.43, "Br": -0.71}, "charges_of_unlike_sites_e": {"Br1": -0.73, "Br2": -0.84, "Br3": -0.57}, "mean_basin_volumes_Å3": {"Cs": 38.0, "Na": 9.7, "Ag": 21.6, "Br": 40.2}}, "structure": {"cell": {"a": 9.264, "b": 4.419, "c": 10.129, "beta": 108.96}, "sites": [["Cs", "2e", 0.2187, 0.25, 0.2434], ["Na", "2e", 0.6618, 0.25, 0.1304], ["Ag", "2e", 0.0823, 0.25, 0.5943], ["Br", "2e", 0.1097, 0.25, 0.8638], ["Br", "2e", 0.5259, 0.25, 0.8322], ["Br", "2e", 0.7699, 0.25, 0.459]], "relaxed_in": "r²SCAN+rVV10", "starting_structure": "a calculated one from the Alexandria database"}, "ground_state": {"method": "r²SCAN+rVV10", "program": "our DFT code", "energy_above_hull_meV_per_atom": 35, "magnetic_order": "none"}, "notes_on_the_results": {"notes": ["The basins leave out 3% of the cell, where the density is under 0.001 electrons per bohr³."]}, "run_times": {"this_property": ["Our DFT code, r²SCAN+rVV10 single point with Bader charges (12 atoms, 100 k-points): 11 s on 16 vCPUs (Intel Xeon)."]}}